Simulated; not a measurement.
{"formula": "CaAl2Si2O8", "space_group": "P2_1", "property": "second-order optical susceptibility", "method": {"name": "r²SCAN perturbation theory to third order, for the electrons at low frequency with the ions held", "program": "The DFT code, with our own scripts for the figures over directions", "known_error": "In our tests on 17 crystals with gaps over 1.5 eV in r²SCAN, a main entry was typically 15% from the one measured with infrared light and at worst 3 times it, in NaNO₂, and small entries were far rougher."}, "notes": ["The response has local fields but no excitons, and keeps r²SCAN's own gap, which is about 5.5 eV on its k-mesh, though a mesh can miss the band edges.", "d is half of χ⁽²⁾, in Voigt's notation with x, y and z along a, b and c. Symmetry, and Kleinman's at low frequency, gives the entries that aren't listed, and all change sign in the inverted crystal.", "A powder's d is Kurtz and Perry's root mean square over orientations, which ignores phase matching. The largest d is a size, without its sign.", "Miller's ratio is the powder's d over the cube of the mean linear susceptibility.", "The remaining notes are on the crystal's structure and ground state.", "The gap in r²SCAN is typically 20 to 30% too narrow, by our tests."], "structure": {"cell": {"a": 4.85, "b": 8.586, "c": 8.233, "beta": 90.25}, "sites": [["Ca", "2a", 0.1368, 0, 0.2501], ["Al", "2a", 0.1006, 0.6681, 0.4356], ["Al", "2a", 0.3988, 0.3711, 0.0708], ["Si", "2a", 0.0949, 0.6824, 0.0486], ["Si", "2a", 0.3894, 0.3587, 0.4494], ["O", "2a", 0.0023, 0.1725, 0.7655], ["O", "2a", 0.1728, 0.2106, 0.0681], ["O", "2a", 0.1895, 0.2054, 0.442], ["O", "2a", 0.2186, 0.5003, 0.5379], ["O", "2a", 0.2318, 0.5263, 0.9701], ["O", "2a", 0.3046, 0.8309, 0.0418], ["O", "2a", 0.339, 0.8228, 0.4405], ["O", "2a", 0.4758, 0.411, 0.2704]], "relaxed_in": "r²SCAN", "starting_structure": "a calculated one from the Open Quantum Materials Database"}, "values": {"powder_d_pm_per_V": 0.1, "largest_d_with_pump_and_harmonic_polarised_alike_pm_per_V": 0.14, "light_polarised_for_that_d": "at θ = 86° from z and φ = 140° from x", "d_pm_per_V": {"d23": 0.11, "d16": -0.1, "d22": -0.06, "d14": 0.02}, "refractive_indices_for_light_polarised": {"at θ = 86° from z and φ = 180° from x": 1.554, "at θ = 4° from z and φ = 0° from x": 1.587, "along b": 1.588}, "miller_ratio_pm_per_V": 0.029}, "measured": ["Measured: refractive index 1.578 (svyatoslavite, at 589 nm, middle principal value).", "Measured: refractive index 1.581 (svyatoslavite, at 589 nm, greatest principal value)."], "ground_state": {"method": "r²SCAN", "program": "dft", "energy_above_hull_meV_per_atom": 4, "magnetic_order": "none"}, "run_times": {"this_property": ["r²SCAN DFPT Raman tensors and χ⁽²⁾ with their ground state (26 atoms, 16 k-points, 45-point k-mesh for the density and further k-points of its own for the field's response): 37 s on 16 vCPUs (AMD EPYC)."]}}